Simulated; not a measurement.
{"formula": "BiFeO3", "space_group": "R3c", "property": "vacancy", "of": {"defect": "Fe vacancy", "charge": 0}, "method": {"name": "r²SCAN+U (U = 2.5 eV on Fe) supercell, relaxed in a fixed cell", "program": "dft"}, "notes": ["It is in an antiferromagnetic supercell of 80 atoms that repeats every 11.2 Å.", "With a U, the energy of elemental Fe has a shift that is fitted to measured formation enthalpies.", "In the compound the chemical potential of Fe is at most its element's, and wherever it is lower, the vacancy costs less by as much.", "Only the neutral defect was calculated, though in a crystal with a gap a charged one may cost less.", "The values leave out spin–orbit coupling.", "The remaining notes are on the crystal's structure and ground state.", "In our tests on oxides, the gap in r²SCAN with a U missed measured ones by 0.5 eV on average, and was about as often too wide as too narrow.", "r²SCAN+U can choose the wrong magnetic order, or give one to a crystal that really has none."], "structure": {"cell": {"a": 5.587, "c": 13.907}, "sites": [["Bi", "6a", 0, 0, 0], ["Fe", "6a", 0, 0, 0.2207], ["O", "18b", 0.1094, 0.352, 0.2853]], "relaxed_in": "r²SCAN+U (U = 2.5 eV on Fe)", "starting_structure": "a measured one from the Crystallography Open Database"}, "values": {"formation_energy_with_its_atom_put_in_its_element_eV": 6.39, "element_as": "Fe's fitted energy", "change_of_net_moment_muB": 4.0}, "ground_state": {"method": "r²SCAN+U", "program": "dft", "energy_above_hull_meV_per_atom": 4, "magnetic_order": "antiferromagnetic"}, "notes_on_the_results": {"notes": ["Relaxing moves the nearest atoms: 6 O by between 0.52 Å inwards and 0.26 Å outwards. That counts only the distance from the site, and the whole move is up to 1.59 Å. The distances that shorten by 0.4 Å or more, to under 3.6 Å, are 1 O–O from 3.02 to 1.32 Å, 1 Bi–O from 3.46 to 2.75 Å, 1 Fe–O from 4.34 to 3.01 Å, 1 Bi–O from 4.43 to 3.43 Å, 1 Bi–O from 4.99 to 3.55 Å, 1 O–O from 3.49 to 2.70 Å and 3 more, which may include new bonds.", "The crystal's gap in r²SCAN+U is 2.58 eV, and the vacancy leaves 1.0 electrons in it, about 0.3 eV above the valence band, and 1.0 empty states in it, about 1.1 eV above the valence band. Further filled levels lie up to about 0.1 eV above the valence band.", "If Fe's charge in the crystal is +3, as was assumed, its vacancy leaves three holes. A U can hold them on single atoms, so relaxations were started with them on chosen atoms, and with none chosen. In the lowest, no single atom with a U takes up much of them. Every start ended in that state. No start put a lone hole on a single anion. Other placements may be lower.", "A learned potential (PET-OMat) gave DFT its first guess. It also pushed the atoms around this vacancy to look for other minima, and the lowest that it reached in that way led DFT to the form that counts. Such a search can miss a still lower one. Two further starting structures for DFT had a new bond between two of the vacancy's anions. Those gave no clearly lower form. Also relaxed: the same site from its first guess, 0.18 eV higher (its largest move is Bi's 0.38 Å); the same site from a starting structure with bonded anions, 0.36 eV higher (its largest move is O's 1.63 Å and its shortest new contact is O–O at 1.33 Å); the same site from a starting structure with bonded anions, 1.28 eV higher (its largest move is O's 1.39 Å and its shortest new contact is O–O at 1.34 Å)."]}, "run_times": {"this_property": ["The learned potential PET-OMat, relaxations of a supercell with a vacancy (79 atoms, 1 defect position): 41 s on 16 vCPUs (Intel Xeon).", "r²SCAN+U relaxation in a fixed cell, 13 runs (9 k-points, spin-polarised): from 2.3 min (80 atoms, 6 steps) to 8.9 min (79 atoms, 13 steps) on 16 vCPUs (AMD EPYC), summing to 57 min.", "r²SCAN+U single point, 2 runs (10 atoms, spin-polarised): 12 s (128 k-points) and 17 s (72 k-points) on 4 vCPUs (Intel Xeon).", "r²SCAN+U single point (79 atoms, 16 k-points, spin-polarised): 2.0 min on 16 vCPUs (AMD EPYC).", "Together these used 16 vCPU-hours.", "Its runs, timed or not, include those on the perfect crystal, but not any shared ones behind its element's energy."]}}